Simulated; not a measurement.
{"formula": "VW4Se10", "space_group": "R3m", "property": "electronic permittivity and Born charges", "method": {"name": "HSE06 perturbation theory, with the ions held, on the structure from r²SCAN+rVV10, in its magnetic order", "program": "dft", "known_error": "In our tests of HSE06 on 15 magnetic insulators, beside four in which it gave no value or didn't finish, the electronic permittivity was typically 6% from the measured one, and no crystal's mean error was much over 10%, except in two compounds of Eu, whose values were 20 and 51% too high, but no tested crystal was made of layers or chains."}, "notes": ["HSE06, or a U, can also open a gap in a crystal that is really a metal, and an insulator's response then doesn't apply to it.", "The structure's stability wasn't tested in HSE06.", "The remaining notes are on the crystal's structure and ground state.", "r²SCAN+rVV10 can give a metal moments that are too large, or that the real one lacks, and can choose the wrong order."], "caution": "Some of these results are doubtful; see the notes after them.", "structure": {"cell": {"a": 3.308, "c": 98.1}, "sites": [["V", "3a", 0, 0, 0], ["W", "3a", 0, 0, 0.2], ["W", "3a", 0, 0, 0.3994], ["W", "3a", 0, 0, 0.6002], ["W", "3a", 0, 0, 0.7997], ["Se", "3a", 0, 0, 0.1161], ["Se", "3a", 0, 0, 0.1499], ["Se", "3a", 0, 0, 0.3171], ["Se", "3a", 0, 0, 0.3495], ["Se", "3a", 0, 0, 0.5163], ["Se", "3a", 0, 0, 0.5502], ["Se", "3a", 0, 0, 0.7157], ["Se", "3a", 0, 0, 0.7496], ["Se", "3a", 0, 0, 0.9166], ["Se", "3a", 0, 0, 0.9505]], "relaxed_in": "r²SCAN+rVV10", "starting_structure": "a calculated one, made by putting other elements into a structure from the Materials Project or the Crystallography Open Database and relaxing it with the learned potential PET-OMat"}, "values": {"electronic_permittivity": null, "refractive_index": null, "principal_refractive_indices": null, "birefringence": null, "reflectance_below_the_gap": null, "electronic_polarisability_Å3_per_formula_unit": null, "electronic_permittivity_tensor": null, "born_charges_e": null}, "ground_state": {"method": "r²SCAN+rVV10", "program": "dft", "energy_above_hull_meV_per_atom": 3, "magnetic_order": "ferromagnetic", "kind_of_order_is_decided_in_this_method": false}, "notes_on_the_results": {"notes": ["The numbers that follow are only as calculated, and are too unsure to count as results. The response to a field didn't converge with the k-points of our usual mesh, and a run on a finer one gave no result.", "Electronic permittivity ε∞, with the ions held: 15.19 in the plane of a and b and 6.29 along c, with a mean of 12.23. Well below the gap and above the vibrations, the mean gives a refractive index of 3.497, and the birefringence is 1.389, with the lower index for a field along c.", "Born charges in e, as means over directions, with their range over an element's sites: V −0.14, W −1.01 to −1.00, Se +0.08 to +0.52.", "The crystal has no gap in r²SCAN+rVV10, and a separate run found one of 0.08 eV in HSE06. That gap is without spin–orbit coupling, which could narrow or close it.", "Where the gap without exact exchange is narrow or closed, as it is here, HSE06's electronic permittivity can be far off.", "The remaining notes are on the crystal's structure and ground state.", "The crystal's relaxation moved far from the starting structure.", "The magnetic order is undecided, since the lowest states are too close to rank with confidence.", "The V ions lie on a symmetry axis and, by a rough count from the net moment, may have their d level partly filled, and no run started from a Jahn–Teller distortion that alternates from ion to ion. So r²SCAN+rVV10 could have missed a gap that needs such a distortion, or an order of the orbitals or charges.", "The ground state's bands, in r²SCAN+rVV10, touch or overlap only slightly, and that functional can close a real gap."]}, "run_times": {"this_property": ["HSE06 single point (15 atoms, 49 k-points, spin-polarised): 98 s on 16 vCPUs (AMD EPYC).", "HSE06 DFPT permittivity and Born charges with their ground state (15 atoms, 49 k-points, spin-polarised): 61 min on 32 vCPUs (AMD EPYC).", "PBEsol+U single point, 8 runs (15 atoms, 49 k-points, spin-polarised): from 18 s (light settings) to 2.3 min on 4 vCPUs (Intel Xeon), summing to 8.0 min.", "PBEsol+U single point (15 atoms, 361 k-points, spin-polarised): 53 s on 16 vCPUs (Intel Xeon).", "PBEsol+U search for the lowest filling of the orbitals, 2 runs (15 atoms, 25 k-points, spin-polarised, light settings): 96 s to 9.7 min each on 4 vCPUs (Intel Xeon).", "PBEsol+U single point with band energies, 4 runs (15 atoms, 361 k-points, spin-polarised): from 42 s (bands at 19 k-points) to 59 s (bands at 88 k-points) on 16 vCPUs (AMD EPYC), summing to 3.2 min.", "HSE06 DFPT permittivity and Born charges with their ground state, unfinished (15 atoms, 121 k-points, spin-polarised): 10 h on 32 vCPUs (AMD EPYC).", "Together these used 355 vCPU-hours."]}}